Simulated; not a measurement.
{"material": "amorphous SiO₂/largely crystalline HfO₂ with an oxide layer of 50% Be and 50% Ra", "family": "dipole layers between amorphous silica and largely crystalline hafnia", "design": {"dopant": "Ra", "codopant": "Be", "share": 50}, "added_cations_1e14_per_cm2": {"Be": 3.63, "Ra": 3.63}, "method": "Learned potentials made this structure. NEP89 quenched the two films, and PET-MAD relaxed them, and then, with every mass set to 25 u, melted the middle of the stack at 5000 K, held it at 3200 K for 4.5 ps, cooled it to 1400 K in 9 ps and then to 100 K, and relaxed it. r²SCAN at 500 eV (PAW, Γ point, dipole correction) then relaxed it for up to 12 steps, towards 0.12 eV/Å. Atoms tagged 0 stayed where the potentials put them, and those tagged 2 moved as one body. The undoped stacks' and crystalline oxides' values were calculated beforehand in the DFT code, with the same PAW files. A threshold shift is the vacuum step of a blank, which is the same stack with a layer of HfO₂, less this stack's.", "check_against_measurements": "This method missed its check: for six elements, differences between mean shifts were 0.32 V off, where 0.25 was allowed and predicting no change gives 0.44. That supports a large change's direction, and not its size. The other quantities are unchecked. No measured shift was compared for Be. No measured shift was compared for Ra.", "limits": "There is no silicon channel, gate metal or fixed charge, and the layer was put at the interface by hand. The potentials have no explicit long-range electrostatics. PET-MAD's energies favour large dipoles more than r²SCAN's do, so it probably exaggerates differences between layers. The slab's free faces can set its gap. The melt's height is fixed by an assumed volume for each oxide, which the added thickness mostly repeats.", "note": "This is one small glass. Its step scatters from glass to glass by 0.6 to 1.2 V, depending on the layer, so only the mean of many is a prediction. A state's shares are as the DFT code divides it among the atoms, and another division would give other shares.", "zero_of_the_shifts": "The blank only adds HfO₂ to HfO₂, which should shift nothing, yet its vacuum step lies 0.26 ± 0.05 V from that of the stack with no layer, for an unknown cause. So the zero of these shifts is unsure by about that much, and those from the blank were mostly more negative than the measured ones.", "threshold_shift_of_all_cells_V": {"mean": -0.628, "standard_error": 0.077, "cells": 128, "mean_from_the_stack_with_no_layer": -0.363}, "r2SCAN": {"vacuum_step_hafnia_less_silica_eV": -1.56, "slab_gap_eV": 4.395, "highest_filled_state_shares": {"O": 0.93, "Si": 0.03, "Hf": 0.0, "Ra": 0.02, "Be": 0.01}, "lowest_empty_state_shares": {"O": 0.43, "Si": 0.0, "Hf": 0.54, "Ra": 0.03, "Be": 0.0}, "threshold_shift_V": -0.058, "largest_force_left_eV_per_angstrom": 0.107, "dopants": {"Be": {"effective_coordination_number": 2.89, "oxygen_bond_angstrom": 1.552, "share_of_its_oxygens_on_Si": 0.67, "share_of_its_oxygens_on_Hf": 0.42}, "Ra": {"effective_coordination_number": 6.69, "oxygen_bond_angstrom": 2.882, "share_of_its_oxygens_on_Si": 0.68, "share_of_its_oxygens_on_Hf": 0.48}}, "Si_O_Si_bridges": 41, "oxygens_on_one_Si": 14, "O_O_bonds": 0}, "structure_from_the_learned_potentials": {"cell_angstrom": [10.5, 10.5, 29.0], "elements": "O O O O O O Si Si O Si Si O Si Si O O O Si O O O O O Si O Si O O O O O O Si O O Si Si Si O Si O O O O Si O O O Si O O Si Si Si O Si O O O Si O Si O O O Si O O O Si O O O Hf O Hf O O Hf O O O O O Hf Hf O O O O O O Hf O Hf O O O O Hf O O O O O O Hf Hf Hf Hf O O Hf O O O Hf Hf O O O Hf O O O Hf Hf Hf O Hf O O O Hf Hf O O Hf O O O O O Hf O Ra O Ra Ra O Be Be O Be O Be O Ra O O", "tags": "0100101101011100000011111000011001011101100101010000111000100011111111112112211222121222121121121111222111121211222221222121222221211211121121111111111111111111", "positions_angstrom": [[6.141, 8.973, 7.442], [0.151, 3.454, 12.507], [9.391, 1.949, 9.202], [10.166, 5.298, 6.396], [0.968, 7.821, 10.045], [6.963, 2.756, 8.554], [8.349, 3.224, 9.366], [8.791, 9.654, 15.889], [1.742, 6.793, 5.624], [4.827, 8.604, 10.406], [8.683, 5.002, 7.002], [9.141, 0.771, 15.598], [8.86, 2.252, 16.343], [1.398, 7.235, 13.543], [5.403, 3.307, 6.597], [3.148, 7.397, 7.801], [1.824, 9.548, 8.125], [3.17, 6.574, 6.396], [3.683, 3.306, 8.574], [4.172, 9.455, 9.191], [6.472, 8.548, 10.348], [8.303, 2.133, 13.111], [5.874, 8.337, 14.592], [3.497, 3.424, 10.243], [4.386, 7.025, 10.296], [0.199, 6.823, 6.146], [8.494, 9.266, 6.718], [4.538, 7.1, 5.668], [6.724, 8.22, 5.147], [3.685, 2.052, 11.079], [4.729, 2.763, 13.605], [7.877, 6.436, 6.781], [0.592, 8.653, 8.712], [2.112, 4.094, 10.763], [10.077, 9.801, 9.195], [9.018, 0.419, 9.648], [10.39, 7.192, 11.071], [7.405, 7.436, 11.02], [7.638, 0.006, 8.956], [7.22, 8.606, 13.813], [2.604, 8.314, 13.477], [3.407, 5.007, 6.648], [8.854, 4.558, 8.575], [10.494, 5.592, 11.052], [5.357, 8.448, 6.085], [7.313, 2.744, 16.301], [4.016, 9.436, 6.427], [3.606, 0.489, 13.291], [8.147, 7.855, 5.936], [7.968, 3.675, 6.317], [6.979, 1.038, 6.609], [7.304, 10.127, 7.43], [4.484, 1.641, 12.457], [5.284, 5.722, 10.039], [6.026, 1.319, 11.893], [4.506, 4.257, 7.563], [0.11, 7.644, 7.548], [5.345, 5.358, 8.477], [7.406, 7.48, 12.649], [3.329, 9.028, 7.875], [9.567, 7.525, 5.168], [6.842, 2.643, 6.945], [8.285, 3.452, 10.958], [8.637, 0.407, 11.235], [4.453, 9.192, 11.798], [7.542, 0.91, 12.339], [4.693, 4.42, 10.802], [1.744, 5.685, 12.982], [6.767, 5.967, 10.683], [1.036, 4.648, 11.865], [8.918, 7.595, 10.535], [10.227, 9.14, 16.539], [10.366, 3.533, 23.851], [3.426, 9.317, 18.359], [8.691, 10.077, 18.633], [10.364, 10.224, 22.326], [5.114, 9.106, 22.039], [6.84, 5.443, 16.415], [5.075, 6.62, 19.696], [5.114, 6.384, 21.84], [5.115, 3.854, 22.03], [6.862, 3.534, 23.849], [1.744, 2.62, 18.025], [8.614, 9.109, 22.033], [5.193, 1.418, 19.703], [6.864, 4.972, 22.32], [10.367, 6.34, 23.791], [10.362, 1.09, 23.803], [6.859, 7.72, 20.034], [1.613, 9.104, 22.034], [8.674, 4.943, 18.078], [5.141, 7.976, 18.098], [1.613, 7.632, 23.423], [3.403, 0.026, 20.128], [3.304, 3.921, 18.612], [8.615, 3.859, 22.037], [6.825, 0.036, 20.204], [1.602, 10.456, 18.284], [10.336, 5.182, 20.08], [6.846, 9.124, 18.553], [5.122, 1.133, 21.842], [8.614, 6.386, 21.837], [3.361, 8.78, 23.853], [1.449, 7.837, 17.839], [5.2, 0.004, 18.26], [3.378, 9.556, 16.395], [6.554, 4.039, 17.923], [1.614, 2.385, 23.428], [8.54, 6.403, 19.703], [5.114, 7.633, 23.426], [3.314, 5.235, 20.193], [6.987, 2.484, 19.413], [10.366, 4.97, 22.32], [3.365, 6.337, 23.795], [1.619, 6.381, 21.837], [10.362, 8.781, 23.85], [3.364, 10.218, 22.325], [10.497, 9.228, 18.656], [6.864, 6.34, 23.794], [6.865, 8.782, 23.852], [8.615, 1.138, 21.842], [1.668, 1.367, 19.773], [1.616, 3.852, 22.033], [8.26, 7.423, 17.909], [3.366, 3.531, 23.85], [3.365, 4.97, 22.32], [8.613, 7.636, 23.422], [5.116, 2.386, 23.424], [3.367, 1.089, 23.794], [8.639, 1.275, 19.757], [1.61, 1.132, 21.845], [6.771, 5.186, 19.917], [3.247, 7.724, 19.738], [6.864, 10.224, 22.327], [10.463, 3.799, 18.352], [1.081, 7.148, 15.134], [4.89, 2.742, 17.92], [8.615, 2.386, 23.429], [10.426, 2.547, 19.95], [10.297, 7.681, 19.878], [6.869, 1.091, 23.802], [10.493, 0.031, 20.249], [3.413, 2.541, 20.048], [1.559, 6.546, 19.647], [7.346, 9.691, 16.6], [1.503, 1.221, 15.446], [0.167, 7.728, 12.581], [4.114, 7.054, 15.697], [6.765, 4.355, 13.486], [10.091, 3.264, 16.067], [0.812, 7.93, 16.379], [3.461, 9.45, 12.856], [7.226, 10.169, 13.335], [8.001, 6.116, 17.105], [1.623, 5.127, 18.163], [9.253, 2.955, 12.095], [8.621, 8.601, 14.672], [5.42, 0.654, 15.567], [9.204, 2.057, 17.935], [4.822, 5.263, 18.119]]}, "structure_after_r2SCAN": {"cell_angstrom": [10.5, 10.5, 29.0], "elements": "O O O O O O Si Si O Si Si O Si Si O O O Si O O O O O Si O Si O O O O O O Si O O Si Si Si O Si O O O O Si O O O Si O O Si Si Si O Si O O O Si O Si O O O Si O O O Si O O O Hf O Hf O O Hf O O O O O Hf Hf O O O O O O Hf O Hf O O O O Hf O O O O O O Hf Hf Hf Hf O O Hf O O O Hf Hf O O O Hf O O O Hf Hf Hf O Hf O O O Hf Hf O O Hf O O O O O Hf O Ra O Ra Ra O Be Be O Be O Be O Ra O O", "tags": "0100101101011100000011111000011001011101100101010000111000100011111111112112211222121222121121121111222111121211222221222121222221211211121121111111111111111111", "positions_angstrom": [[6.141, 8.973, 7.442], [0.149, 3.39, 12.422], [9.391, 1.949, 9.202], [10.166, 5.298, 6.396], [0.996, 7.814, 10.027], [6.963, 2.756, 8.554], [8.35, 3.222, 9.366], [8.845, 9.41, 15.812], [1.742, 6.793, 5.624], [4.883, 8.566, 10.355], [8.683, 5.002, 7.002], [9.233, 0.501, 15.482], [8.931, 1.941, 16.279], [1.486, 7.103, 13.443], [5.403, 3.307, 6.597], [3.148, 7.397, 7.801], [1.824, 9.548, 8.125], [3.17, 6.574, 6.396], [3.683, 3.306, 8.574], [4.172, 9.455, 9.191], [6.515, 8.45, 10.189], [8.321, 2.094, 13.099], [5.875, 8.254, 14.529], [3.526, 3.348, 10.234], [4.387, 6.996, 10.298], [0.199, 6.823, 6.146], [8.494, 9.266, 6.718], [4.538, 7.1, 5.668], [6.724, 8.22, 5.147], [3.736, 1.964, 11.042], [4.646, 2.704, 13.585], [7.877, 6.436, 6.781], [0.592, 8.653, 8.712], [2.119, 3.971, 10.702], [10.077, 9.801, 9.195], [9.019, 0.418, 9.647], [10.429, 7.111, 11.018], [7.43, 7.365, 10.928], [7.638, 0.006, 8.956], [7.214, 8.523, 13.743], [2.684, 8.176, 13.333], [3.407, 5.007, 6.648], [8.854, 4.558, 8.575], [10.561, 5.519, 10.942], [5.357, 8.448, 6.085], [7.386, 2.419, 16.273], [4.016, 9.436, 6.427], [3.621, 0.364, 13.245], [8.147, 7.855, 5.936], [7.968, 3.675, 6.317], [6.979, 1.038, 6.609], [7.304, 10.127, 7.43], [4.474, 1.562, 12.462], [5.273, 5.685, 10.041], [6.046, 1.288, 11.935], [4.506, 4.257, 7.563], [0.11, 7.644, 7.548], [5.345, 5.358, 8.477], [7.384, 7.446, 12.542], [3.329, 9.028, 7.875], [9.567, 7.525, 5.168], [6.842, 2.643, 6.945], [8.269, 3.437, 10.954], [8.64, 0.377, 11.227], [4.612, 9.15, 11.772], [7.561, 0.864, 12.357], [4.692, 4.38, 10.808], [1.818, 5.569, 12.87], [6.774, 5.894, 10.641], [1.057, 4.551, 11.788], [8.955, 7.502, 10.473], [10.262, 8.848, 16.464], [10.394, 3.189, 23.767], [3.466, 8.963, 18.28], [8.719, 9.687, 18.633], [10.392, 9.879, 22.242], [5.142, 8.761, 21.954], [6.86, 5.134, 16.34], [5.104, 6.268, 19.599], [5.141, 6.039, 21.755], [5.143, 3.509, 21.945], [6.89, 3.19, 23.764], [1.796, 2.254, 17.958], [8.642, 8.764, 21.949], [5.231, 1.072, 19.612], [6.892, 4.628, 22.235], [10.394, 5.995, 23.707], [10.39, 0.746, 23.718], [6.891, 7.375, 19.948], [1.641, 8.759, 21.95], [8.697, 4.6, 18.011], [5.166, 7.622, 18.017], [1.641, 7.287, 23.339], [3.435, -0.326, 20.056], [3.341, 3.559, 18.55], [8.643, 3.514, 21.953], [6.838, -0.306, 20.129], [1.63, 10.092, 18.226], [10.365, 4.836, 20.006], [6.869, 8.782, 18.458], [5.15, 0.788, 21.758], [8.642, 6.042, 21.752], [3.389, 8.435, 23.769], [1.446, 7.466, 17.768], [5.22, -0.35, 18.181], [3.346, 9.216, 16.339], [6.597, 3.706, 17.827], [1.642, 2.04, 23.343], [8.575, 6.056, 19.616], [5.141, 7.288, 23.342], [3.344, 4.884, 20.121], [7.031, 2.134, 19.328], [10.394, 4.626, 22.236], [3.392, 5.993, 23.711], [1.646, 6.036, 21.753], [10.39, 8.436, 23.766], [3.392, 9.873, 22.241], [10.523, 8.874, 18.593], [6.891, 5.996, 23.71], [6.892, 8.437, 23.767], [8.643, 0.794, 21.758], [1.695, 1.018, 19.687], [1.644, 3.507, 21.949], [8.284, 7.08, 17.82], [3.393, 3.187, 23.766], [3.393, 4.625, 22.236], [8.641, 7.292, 23.337], [5.144, 2.042, 23.34], [3.394, 0.745, 23.71], [8.673, 0.93, 19.67], [1.638, 0.787, 21.76], [6.8, 4.842, 19.851], [3.266, 7.366, 19.652], [6.892, 9.88, 22.242], [10.51, 3.429, 18.232], [1.201, 6.961, 15.032], [4.93, 2.39, 17.856], [8.642, 2.041, 23.344], [10.457, 2.201, 19.869], [10.323, 7.331, 19.82], [6.896, 0.747, 23.718], [10.536, -0.321, 20.179], [3.45, 2.19, 19.99], [1.578, 6.185, 19.556], [7.428, 9.461, 16.566], [1.591, 0.705, 15.404], [0.208, 7.602, 12.541], [4.207, 6.709, 15.59], [6.686, 4.264, 13.26], [10.14, 3.004, 16.098], [0.867, 7.65, 16.309], [3.562, 9.335, 12.799], [7.278, 10.106, 13.337], [8.04, 5.764, 17.026], [1.655, 4.761, 18.094], [9.247, 2.906, 12.08], [8.632, 8.404, 14.568], [5.428, 0.445, 15.532], [9.274, 1.635, 17.856], [4.843, 4.913, 18.044]]}, "run_times": ["melt and quench of 2 cells with the learned potential PET-MAD, 64 runs (160 atoms): 2,158 to 6,108 s each on 4 vCPUs (AMD EPYC, Intel Xeon).", "r²SCAN relaxation, 128 runs (160 atoms): 242 to 1,417 s each on 16 vCPUs (AMD EPYC, Intel Xeon).", "HSE06 single point, 4 runs (160 atoms): 644 to 973 s each on 16 vCPUs (AMD EPYC, Intel Xeon)."]}